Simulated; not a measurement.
{"formula": "Y2CuGe2", "space_group": "C2/m", "property": "electric field gradients and quadrupole couplings", "method": {"name": "r²SCAN", "program": "dft", "known_error": "In our tests on 74 crystals, none a known magnet or with a U, 83 quadrupole couplings lay typically 10% from the measured ones, but small ones can be far off, and in four salts with nearly degenerate d orbitals Fe's Mössbauer splittings were mostly 1.6 to 3 times too large."}, "notes": ["The gradients are for atoms at rest. Vzz is the tensor's principal value of largest size. A coupling is the size of eQVzz/h, for the isotope's tabulated quadrupole moment Q (Stone, IAEA, INDC(NDS)-0833, 2021). A site's number counts its element's sites in the structure's order.", "The gradients are those of the magnetic state, whose order, uneven filling of the orbitals or slight distortion can give a site a gradient or an asymmetry that the structure's symmetry forbids. Where it makes a site's atoms differ, the largest is given. An NQR line leaves out the hyperfine field of that order, which would split it.", "The remaining notes are on the crystal's structure and ground state.", "r²SCAN can give a metal moments that are too large, or that the real one lacks, and can choose the wrong order."], "caution": "Some of these results are doubtful; see the notes after them.", "values": {"sites": {"Y1": {"Vzz_1e21_V_per_m2": 2.55, "asymmetry": 0.14}, "Y2": {"Vzz_1e21_V_per_m2": 2.53, "asymmetry": 0.73}, "Cu": {"Vzz_1e21_V_per_m2": 1.21, "asymmetry": 0.11, "Vzz_axis": "along c", "isotope": "63Cu", "quadrupole_coupling_size_MHz": 6.42, "highest_NQR_line_MHz": 3.21}, "Ge1": {"Vzz_1e21_V_per_m2": 11.3, "asymmetry": 0.13, "isotope": "73Ge", "quadrupole_coupling_size_MHz": 53.4, "highest_NQR_line_MHz": 8.88}, "Ge2": {"Vzz_1e21_V_per_m2": 10.2, "asymmetry": 0.67, "isotope": "73Ge", "quadrupole_coupling_size_MHz": 48.5, "highest_NQR_line_MHz": 7.79}}}, "structure": {"cell": {"a": 10.571, "b": 4.227, "c": 10.252, "beta": 118.17}, "sites": [["Y", "4i", 0.0073, 0, 0.3291], ["Y", "4i", 0.1878, 0, 0.1035], ["Cu", "4i", 0.2788, 0, 0.6461], ["Ge", "4i", 0.354, 0, 0.4325], ["Ge", "4i", 0.4826, 0, 0.1189]], "relaxed_in": "r²SCAN", "starting_structure": "a calculated one from the Alexandria database"}, "ground_state": {"method": "r²SCAN", "program": "dft", "energy_above_hull_meV_per_atom": 47, "magnetic_order": "ferromagnetic", "kind_of_order_is_decided_in_this_method": false}, "notes_on_the_results": {"notes": ["By Löwdin's projections, Cu's d orbitals hold 9.69 electrons, and dxy + dx²−y² − (dxz + dyz)/2 − dz² is −0.03, with z along the axis of Vzz. These counts move charge from anions to cations, so they compare only between sites with like neighbours, and to about 0.03 electron. A positive imbalance makes Vzz more positive, but uneven p orbitals, which aren't counted, often outweigh it.", "At Y1, Y2, Ge1 and Ge2, a coarser mesh of k-points may change the gradient by up to a quarter, or by 0.04 × 10²¹ V/m² where it is small.", "The remaining notes are on the crystal's structure and ground state.", "The magnetic order is undecided, since the lowest states are too close to rank with confidence."]}, "run_times": {"this_property": ["r²SCAN single point with electric field gradients, 2 runs (10 atoms, spin-polarised): 2.1 min (960 k-points) and 4.4 min (2,304 k-points) on 16 vCPUs (AMD EPYC).", "r²SCAN single point (10 atoms, 512 k-points, spin-polarised): 82 s on 16 vCPUs (AMD EPYC).", "Together these used 2.1 vCPU-hours."]}}